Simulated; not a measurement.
{"formula": "HfZr5P6", "space_group": "C2/m", "property": "orbital make-up of the electronic states", "method": {"name": "r²SCAN, with Löwdin's projections of the states", "program": "our DFT code", "known_error": "In our tests on 61 crystals, our DFT code and VASP agreed within 0.05 eV on a centre and 1 point on a share nine times in ten, but another choice of orbitals often changes a share by 10 to 60% of itself, and typically moves a centre by 0.1 eV, or by 0.3 for an early metal's d and 0.7 for a metal's p."}, "notes": ["Our DFT code projects the states on free atoms' orbitals, made orthogonal by Löwdin's method, and our own script averages over energy, so counts and shares are approximate.", "A shell's centre is the mean energy of the middle 80% of its filled states, over all its element's atoms, and its marks are the means around their 10% and 90% points. Its count includes its share of the bonds, so a formally empty shell has one too.", "Energies are from the Fermi level, and states are counted down to −17 eV. A shell may have gaps between its marks, so its centre is a mean and needn't be a level. Weight in a distant band can pull a mark far out, and the centre too.", "Densities of states are of both spins, and are converged to about 5%, except beside narrow peaks and in dips. Those at the Fermi level are averaged over about 0.1 eV, so beside a steep edge they take in its tail.", "The rest of the states lies in shells that aren't named, such as most elements' outer s, or in no orbital, as between the atoms. Most metals' empty p shells aren't projected on, so their neighbours' counts and shares take in part of that weight.", "These states are calculated without spin–orbit coupling, which would split Hf 5d."], "structure": {"cell": {"a": 6.469, "b": 11.201, "c": 6.465, "beta": 109.46}, "sites": [["Hf", "2a", 0, 0, 0], ["Zr", "2d", 0, 0.5, 0.5], ["Zr", "4g", 0, 0.3325, 0], ["Zr", "4h", 0, 0.1687, 0.5], ["P", "4i", 0.2475, 0, 0.751], ["P", "8j", 0.248, 0.165, 0.2482]], "relaxed_in": "r²SCAN", "starting_structure": "a calculated one from the Alexandria database"}, "values": {"filled_shells": {"Hf 5d": {"electrons_per_atom": 3.1, "centre_eV": null, "lower_mark_eV": null, "upper_mark_eV": -0.7}, "Zr 4d": {"electrons_per_atom": 3.1, "centre_eV": -3.61, "lower_mark_eV": null, "upper_mark_eV": -0.5}, "P 3p": {"electrons_per_atom": 3.8, "centre_eV": -4.25, "lower_mark_eV": -5.8, "upper_mark_eV": -2.4}}, "states_at_the_fermi_level_per_eV_per_atom": 0.44, "mean_states_per_eV_per_atom_in_ranges_from_the_fermi_level": {"−1.5 to 0 eV": 0.3, "−0.3 to 0 eV": 0.41, "0 to 0.3 eV": 0.48, "0 to 1.5 eV": 0.65}, "shares_at_the_fermi_level_percent": {"Zr 4d": 70, "P 3p": 13, "Hf 5d": 10, "the rest": 7}, "states_at_the_fermi_level_per_eV_per_atom_of_its_element": {"Hf 5d": 0.55, "Zr 4d": 0.74, "P 3p": 0.11}}, "ground_state": {"method": "r²SCAN", "program": "our DFT code", "energy_above_hull_meV_per_atom": 49, "magnetic_order": "none"}, "notes_on_the_results": {"notes": ["Part of Hf 5d lies far down, among the s bands, which pull its lower mark down to −9.7 eV, and can pull its centre too, which comes out at −4.10 eV, so neither is given as a value.", "Part of Zr 4d lies far down, among the s bands, which pull its lower mark down to −8.7 eV, so that isn't given as a value.", "Within 1.5 eV of the Fermi level the density of states, per eV and atom and averaged over about 0.1 eV, is highest (0.90) at the upper end of that range. Within 1.5 eV of the Fermi level it is lowest (0.15) at the lower end of that range."]}, "run_times": {"this_property": ["Our DFT code, r²SCAN single point with density of states (12 atoms, 294 k-points, 1,584-point k-mesh for the density of states): 70 s on 16 vCPUs (AMD EPYC)."]}}